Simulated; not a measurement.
{"film": "amorphous Ga–Zn oxide (Ga:Zn = 1:5)", "defect": "one added H", "series": "Added H atoms in amorphous Ga–Zn oxide (Ga:Zn = 1:5), from site to site", "method": "Plane-wave PAW DFT in our DFT code, at the one k-point (¼, ¼, ¼) and at the film's own fixed lattice. r²SCAN found the structures, with the middle of a smooth cutoff at 330 eV in the searches and then at 540 eV. HSE06, DD-PBE0 and HISS are single points at those structures, at 510 eV. DD-PBE0 has 1/ε∞ = 0.288 of exact exchange, by the film's calculated ε∞, and HISS is a double range-separated hybrid. An even number of electrons was relaxed without spin, and then tested for a lower magnetic state in r²SCAN, but in the hybrids only at saddles with a narrow gap. \"HSE06, relaxed\" is no single point, but has each structure converged again in HSE06. At each charge DFT relaxed starting structures about the site, and for a full shell that stayed there a learned potential proposed more. The lowest form at the site was taken, which needn't be the lowest in the cell. Where hops were searched, it then settled, step by step, into any lower minimum that it reaches with its electrons kept, either over less than 0.2 eV or, if that minimum is no hop away, by a way no higher than its lowest hop. Values are for the settled form unless they say otherwise. H was searched throughout one sphere, of radius 3.5 Å about an O, so its forms lie at different places. At +1 it's a hydroxyl. At −1 it was searched as H⁻ on metal, and separately as a hydroxyl beside two electrons that metals trap within 4.2 Å of the H, and a level takes the lower of those in each method unless it says otherwise. That second search mostly began by drawing two metals together as the O between them made way. It had no learned potential, hops or settling, so how fast its form arises is unknown, and charge 0 wasn't started from it. A hop moves an O or H by over 1.5 Å to another site, or changes what an H is bonded to. It keeps any trapped electrons at every minimum and saddle on its way, and in r²SCAN has a barrier back of at least 0.15 eV. Its barrier is r²SCAN's highest saddle over the start, with no zero-point energy or correction for images. Where it has several, those within 0.1 eV of that one were tested too, and some lower ones, as where its prefactor is large. Its rate adds the waiting time over any of them that lengthens the wait by a quarter or more in some method. An untested one may still be the slowest. A rate is along that one way, and counts no time in any minimum but the start. A hop's end may fall further. A single hop may be undone, so these aren't the activation energies of diffusion. Climbing-image nudged elastic bands (NEBs) ran towards the likeliest neighbouring minima. A saddle was sought at each hump, and any that converged was relaxed down both sides, until saddles, or NEBs with no hump, joined the two ends, or a few rounds had run. The lowest hops found are given, with each sort of end in turn. Rates are from harmonic transition-state theory with quantum modes and no thermal expansion, times Skodje and Truhlar's tunnelling factor for a parabolic barrier. A prefactor is one saddle's rate divided by exp(−barrier/kT), so it includes the zero-point energy, which the barrier leaves out. Every method's rate has r²SCAN's prefactor, in which any other mode within 15 cm⁻¹ of zero counts as 15. The modes are the whole cell's, at the lower cutoff. Structures and charges are r²SCAN's. In, Ga and Zn count as bonded to O within 2.65, 2.35 and 2.5 Å, and to H within 2.45, 2.2 and 2.25. A bond to O is broken or made if it passes that by 0.15 Å on both sides. Coordinates are in Å from the O, the vacant site, the H or the middle of two H.", "film's_making": "The film is modelled by 7 cubic, periodic and stoichiometric cells of 150 atoms, with no surface and no hydrogen of their own. A learned potential cooled each from a melt, at 30 K/ps from 1,900 to 700 K, at no pressure. Most compositions were cooled more slowly, but those like this one then tend to crystallise. 1 more of this film's cells was dropped for beginning to crystallise. r²SCAN relaxed the cells to zero pressure, though a cube keeps a shear stress of about 1 GPa, and aged them: it put a vacancy (neutral, and +2) or a proton at each O, or a hydride beside each metal atom, relaxed, undid that and relaxed again, and kept any form that was over 0.04 eV lower with no O–O or metal–metal bond. A wider search can still find lower ones. A sputtered or ALD film isn't made so, and its structure may differ.", "known_errors": "At 34 sites r²SCAN's search was repeated with twice the effort and another seed. Of their 50 lowest barriers, 37 stayed within 0.05 eV. The rest moved by a median of 24%, and three several-fold, mostly as the defect began in another form. At the full cutoff and with opposite finite differences, 12 hops' r²SCAN prefactors moved by 0.08 of a decade (root mean square; 20%), but the harmonic approximation itself wasn't tested. Converged again in cells eight times as large, in r²SCAN at the lower cutoff, 61 barriers moved by 0.10 eV (root mean square; 12% of their mean), and most where the defect rearranges the film widely. Nine more had saddles whose filled level lay over r²SCAN's conduction edge or within 0.3 eV of it, and at least four of those ionised. Even with their electrons kept at the defect, the nine fell by 25% on average (17% in HSE06 at those structures), and two by over 75%. At the same structures, 31 r²SCAN barriers differed in VASP by 0.05 eV (root mean square; 6%). Against the RPA at the same structures, 36 barriers of defects with H were on average 12% lower in r²SCAN, and 7 to 8% in HSE06 and DD-PBE0, while HISS's scattered by 12%. For 24 of bare vacancies, the root mean square difference was 5% in HSE06 and DD-PBE0, 10% in r²SCAN and 14% in HISS. ", "lab_check": "We found no measurement of single hops in a film, or of H⁻'s, so only H⁺'s long-range diffusion was tested. For H⁺ in crystalline In₂O₃, HSE06's diffusivity at 450 °C was 6 times the measured one, within our bar of 30 times, but its activation energy was 44% (0.21 eV) too high, which misses our bar of 25%. In amorphous InGaZnO₄, HSE06's diffusivity (a geometric mean of eight cells) was off from four measured ones by a factor of 12 (from the logarithms' root mean square), within the bar of 30, being about 12 times too low at 100 °C and 19 times too high at 400. Its activation energy was 54% (0.44 eV) over the slope through those four, which misses the bar of 25%, and the other methods' were 46 to 68% over. The search was widened after the first comparison, in which HSE06 had a factor of 14 and 61%. The four are from one study, by way of a later paper's figure, of films rich in H whose ratio we took to be 1:1:1, and don't lie on one line: deuterium's slope up to 200 °C is 0.89 eV, and H's from 300 °C is 1.29. In crystalline ZnO, where we set no bar as measured slopes disagree, HSE06's diffusivity at 300 °C was about 85 times two measured ones, which traps may lower. Models of films' anneals and transistors' drift that were built on like calculations have missed their tests against measurements.", "cell": {"atoms": "Ga12 Zn60 O78", "side_Å": 12.41, "film's_density_g/cm³": 5.27}, "site": "cell 3, site 90, an O that was chosen at random, apart from its cell's others", "charges": [{"charge": "+1", "start": {"hydrogen_is": "a hydroxyl", "hydrogen": [{"nearest_O_Å": 1.008, "next_O_Å": 1.56, "between_those_O_Å": 2.56, "nearest_O's_metals": "Zn at 1.99 Å (4 O), Zn at 2.00 Å (5 O), Zn at 2.07 Å (5 O)", "Bader_charge_e": 0.63}]}, "search": "18 relaxations at neighbouring places, 37 NEBs and 47 saddles", "hops": [{"hop": "the proton moves to another O", "saddles_on_the_way": 1, "H_moves_Å": [1.52], "film's_change": {"furthest_move": "Zn by 1.16 Å", "move_over_0.5_Å": "3 Zn", "bonds_broken": "2 Zn–O", "bonds_made": "2 Zn–O"}, "saddle": {"its_unstable_mode_moves_most": "Zn", "hydrogen": [{"nearest_O_Å": 0.986, "next_O_Å": 1.78, "between_those_O_Å": 2.59, "nearest_O's_metals": "Zn at 1.91 Å (4 O), Zn at 2.12 Å (4 O), Zn at 2.12 Å (4 O)", "Bader_charge_e": 0.59}], "atoms_within_3.5_Å_of_the_moving_H_xyz": "H 0.00 0.00 0.00; O 0.75 -0.37 -0.52; O -0.36 1.50 0.87; Zn 1.20 1.44 -0.98; Zn 1.55 -1.00 1.33; Zn -2.15 1.20 0.15; O -2.41 -0.69 0.40; Zn 0.21 -1.59 -2.16; O 0.11 -2.24 1.50; Ga -1.53 -1.53 1.84; O 1.76 0.63 2.48; Zn -2.43 -1.19 -1.55; Zn -0.19 1.19 2.91; O 0.05 2.21 -2.38; O -1.18 -0.54 -3.12; O -1.14 -2.85 -1.46; Zn -0.08 -3.49 0.06; Zn 2.72 1.78 1.29", "imaginary_wavenumber_cm⁻¹": 118}, "end": {"hydrogen_is": "a hydroxyl", "hydrogen": [{"nearest_O_Å": 0.975, "next_O_Å": 2.11, "between_those_O_Å": 3.07, "nearest_O's_metals": "Zn at 1.95 Å (4 O), Zn at 2.12 Å (4 O), Zn at 2.13 Å (4 O)", "Bader_charge_e": 0.57}]}, "end_over_the_start_eV": {"r²SCAN": 0.37, "HSE06": 0.4, "DD-PBE0": 0.4, "HISS": 0.44, "HSE06, relaxed": 0.4}, "barrier_eV": {"r²SCAN": 0.6, "HSE06": 0.65, "DD-PBE0": 0.67, "HISS": 0.76, "HSE06, relaxed": 0.65}, "barrier's_range_across_methods": {"eV": 0.16, "percent_of_their_mean": 25}, "zero-point_change_eV": -0.03, "rates": {"100 °C": {"prefactor_THz": 5.1, "log10_of_the_rate_per_second": {"r²SCAN": 4.6, "HSE06": 4.0, "DD-PBE0": 3.7, "HISS": 2.4, "HSE06, relaxed": 4.0}, "range_in_decades": 2.2, "H's_rate_over_D's": 0.9}, "250 °C": {"prefactor_THz": 5.0, "log10_of_the_rate_per_second": {"r²SCAN": 6.9, "HSE06": 6.5, "DD-PBE0": 6.3, "HISS": 5.4, "HSE06, relaxed": 6.5}, "range_in_decades": 1.6, "H's_rate_over_D's": 0.9}, "400 °C": {"prefactor_THz": 5.1, "log10_of_the_rate_per_second": {"r²SCAN": 8.2, "HSE06": 7.9, "DD-PBE0": 7.7, "HISS": 7.0, "HSE06, relaxed": 7.9}, "range_in_decades": 1.2, "H's_rate_over_D's": 0.9}}}, {"hop": "the proton moves to another O", "saddles_on_the_way": 3, "H_moves_Å": [2.04], "film's_change": {"furthest_move": "Zn by 1.32 Å", "move_over_0.5_Å": "5 Zn, 1 O and 1 Ga", "bonds_broken": "1 Ga–O and 5 Zn–O", "bonds_made": "1 Ga–O and 4 Zn–O"}, "saddle": {"its_unstable_mode_moves_most": "H", "hydrogen": [{"nearest_O_Å": 1.192, "next_O_Å": 1.24, "between_those_O_Å": 2.41, "nearest_O's_metals": "Zn at 2.01 Å (4 O), Zn at 2.09 Å (5 O), Zn at 2.17 Å (4 O), Zn at 2.24 Å (5 O)", "Bader_charge_e": 0.59}], "atoms_within_3.5_Å_of_the_moving_H_xyz": "H 0.00 0.00 0.00; O -0.94 -0.70 0.22; O 0.99 0.56 -0.50; Zn 0.19 -1.20 -1.57; Zn -1.55 1.20 0.83; Zn 2.17 -0.80 0.51; Zn 0.10 1.56 -1.99; Zn 1.73 2.03 0.68; Zn -0.75 -1.12 2.42; O 1.15 -1.61 1.98; O -1.72 2.00 -0.98; O 1.44 -2.33 -0.83; O -0.02 2.48 1.44; O -0.61 -0.18 -2.93; Zn -2.76 -1.07 -0.53; O -1.57 0.71 2.74", "imaginary_wavenumber_cm⁻¹": 729}, "end": {"hydrogen_is": "a hydroxyl", "hydrogen": [{"nearest_O_Å": 0.981, "next_O_Å": 1.83, "between_those_O_Å": 2.68, "nearest_O's_metals": "Zn at 2.07 Å (4 O), Zn at 2.07 Å (5 O), Zn at 2.13 Å (5 O), Zn at 2.30 Å (4 O)", "Bader_charge_e": 0.57}]}, "end_over_the_start_eV": {"r²SCAN": 0.5, "HSE06": 0.52, "DD-PBE0": 0.48, "HISS": 0.34, "HSE06, relaxed": 0.52}, "barrier_eV": {"r²SCAN": 0.73, "HSE06": 0.75, "DD-PBE0": 0.73, "HISS": 0.64, "HSE06, relaxed": 0.76}, "barrier's_range_across_methods": {"eV": 0.12, "percent_of_their_mean": 16}, "zero-point_change_eV": -0.07, "other_saddles_that_slow_it": [{"over_r²SCAN's_highest_eV": {"r²SCAN": -0.13, "HSE06": -0.12, "DD-PBE0": -0.11, "HISS": 0.0}, "imaginary_wavenumber_cm⁻¹": 102, "zero-point_change_eV": -0.02, "prefactor_THz": {"100 °C": 14.0, "250 °C": 16.0, "400 °C": 18.0}}, {"over_r²SCAN's_highest_eV": {"r²SCAN": -0.17, "HSE06": -0.19, "DD-PBE0": -0.15, "HISS": -0.01}, "imaginary_wavenumber_cm⁻¹": 118, "zero-point_change_eV": -0.05, "prefactor_THz": {"100 °C": 40.0, "250 °C": 30.0, "400 °C": 25.0}}], "rates": {"100 °C": {"prefactor_THz": 91.0, "log10_of_the_rate_per_second": {"r²SCAN": 4.0, "HSE06": 3.7, "DD-PBE0": 4.1, "HISS": 4.4, "HSE06, relaxed": 3.7}, "range_in_decades": 0.7, "H's_rate_over_D's": 3.2}, "250 °C": {"prefactor_THz": 44.0, "log10_of_the_rate_per_second": {"r²SCAN": 6.5, "HSE06": 6.3, "DD-PBE0": 6.5, "HISS": 6.8, "HSE06, relaxed": 6.3}, "range_in_decades": 0.5, "H's_rate_over_D's": 2.2}, "400 °C": {"prefactor_THz": 30.0, "log10_of_the_rate_per_second": {"r²SCAN": 7.9, "HSE06": 7.7, "DD-PBE0": 7.9, "HISS": 8.1, "HSE06, relaxed": 7.7}, "range_in_decades": 0.4, "H's_rate_over_D's": 1.8}}, "notes": ["Its rates, and H's over D's (in r²SCAN), count the other saddles given too, while the barrier and the prefactor beside them are those of r²SCAN's highest alone. A height over it is from single points at both saddles, as the search left them, with spin tested only at a narrow gap. Relaxed HSE06 takes HSE06's."]}, {"hop": "the proton moves to another O", "saddles_on_the_way": 4, "H_moves_Å": [3.48], "film's_change": {"furthest_move": "Zn by 1.27 Å", "move_over_0.5_Å": "4 Zn, 2 O and 1 Ga", "bonds_broken": "1 Ga–O and 4 Zn–O", "bonds_made": "1 Ga–O and 4 Zn–O"}, "saddle": {"its_unstable_mode_moves_most": "H", "hydrogen": [{"nearest_O_Å": 1.133, "next_O_Å": 1.34, "between_those_O_Å": 2.47, "nearest_O's_metals": "Zn at 2.09 Å (5 O), Zn at 2.09 Å (4 O), Zn at 2.12 Å (4 O), Zn at 2.30 Å (5 O)", "Bader_charge_e": 0.6}], "atoms_within_3.5_Å_of_the_moving_H_xyz": "H 0.00 0.00 0.00; O 0.82 -0.33 0.72; O -1.03 0.38 -0.77; Zn -1.24 0.12 1.65; Zn 2.14 0.49 -0.68; Zn 0.84 -2.13 -0.40; Zn 0.08 0.32 -2.42; O 1.33 -1.02 -1.94; Zn -1.47 2.29 -0.34; O 1.27 1.94 -1.86; O -1.76 1.97 1.64; O -2.25 -1.49 1.59; Zn 2.31 -0.87 2.07; O -0.72 -3.16 -0.39; Zn -2.89 0.06 -1.53; Ga -2.35 -2.54 0.08", "imaginary_wavenumber_cm⁻¹": 393}, "end": {"hydrogen_is": "a hydroxyl", "hydrogen": [{"nearest_O_Å": 0.984, "next_O_Å": 1.92, "between_those_O_Å": 2.76, "nearest_O's_metals": "Zn at 2.02 Å (4 O), Zn at 2.05 Å (4 O), Zn at 2.21 Å (5 O)", "Bader_charge_e": 0.6}]}, "end_over_the_start_eV": {"r²SCAN": 0.32, "HSE06": 0.33, "DD-PBE0": 0.29, "HISS": 0.22, "HSE06, relaxed": 0.33}, "barrier_eV": {"r²SCAN": 0.75, "HSE06": 0.76, "DD-PBE0": 0.73, "HISS": 0.65, "HSE06, relaxed": 0.76}, "barrier's_range_across_methods": {"eV": 0.11, "percent_of_their_mean": 15}, "zero-point_change_eV": -0.08, "other_saddles_that_slow_it": [{"over_r²SCAN's_highest_eV": {"r²SCAN": -0.15, "HSE06": -0.13, "DD-PBE0": -0.11, "HISS": -0.02}, "imaginary_wavenumber_cm⁻¹": 102, "zero-point_change_eV": -0.02, "prefactor_THz": {"100 °C": 14.0, "250 °C": 16.0, "400 °C": 18.0}}, {"over_r²SCAN's_highest_eV": {"r²SCAN": -0.19, "HSE06": -0.2, "DD-PBE0": -0.15, "HISS": -0.03}, "imaginary_wavenumber_cm⁻¹": 118, "zero-point_change_eV": -0.05, "prefactor_THz": {"100 °C": 40.0, "250 °C": 30.0, "400 °C": 25.0}}], "rates": {"100 °C": {"prefactor_THz": 140.0, "log10_of_the_rate_per_second": {"r²SCAN": 4.0, "HSE06": 3.8, "DD-PBE0": 4.2, "HISS": 4.4, "HSE06, relaxed": 3.8}, "range_in_decades": 0.6, "H's_rate_over_D's": 2.6}, "250 °C": {"prefactor_THz": 72.0, "log10_of_the_rate_per_second": {"r²SCAN": 6.5, "HSE06": 6.4, "DD-PBE0": 6.7, "HISS": 6.8, "HSE06, relaxed": 6.4}, "range_in_decades": 0.4, "H's_rate_over_D's": 1.9}, "400 °C": {"prefactor_THz": 49.0, "log10_of_the_rate_per_second": {"r²SCAN": 8.0, "HSE06": 7.9, "DD-PBE0": 8.1, "HISS": 8.2, "HSE06, relaxed": 7.8}, "range_in_decades": 0.3, "H's_rate_over_D's": 1.6}}, "notes": ["Its rates, and H's over D's (in r²SCAN), count the other saddles given too, while the barrier and the prefactor beside them are those of r²SCAN's highest alone. A height over it is from single points at both saddles, as the search left them, with spin tested only at a narrow gap. Relaxed HSE06 takes HSE06's."]}]}, {"charge": "−1", "start": {"hydrogen_is": "H on metal", "hydrogen": [{"nearest_O_Å": 2.512, "its_metals": "Zn at 1.62 Å (3 O), Zn at 1.80 Å (4 O)", "Bader_charge_e": -0.43}]}, "search": "42 relaxations at neighbouring places, 27 NEBs and 32 saddles", "ionising": "It can give electrons to the conduction band, as it becomes a hydroxyl. In r²SCAN the lowest such way found has its top 1.81 eV over the start. That is only an upper bound, and has no rate, since the band lies well over its true edge at this k-point.", "hops": [{"hop": "H moves among the metals", "saddles_on_the_way": 3, "H_moves_Å": [3.02], "film's_change": {"furthest_move": "O by 1.50 Å", "move_over_0.5_Å": "2 O and 3 Zn", "bonds_broken": "3 Zn–O", "bonds_made": "4 Zn–O"}, "saddle": {"its_unstable_mode_moves_most": "H", "hydrogen": [{"nearest_O_Å": 2.576, "its_metals": "Zn at 1.62 Å (2 O)", "Bader_charge_e": -0.42}], "atoms_within_3.5_Å_of_the_moving_H_xyz": "H 0.00 0.00 0.00; Zn -0.58 1.49 -0.27; Zn -2.18 -0.59 0.47; O -1.07 -0.98 2.13; O 1.20 -1.15 -1.98; Zn 1.38 0.77 -2.11; Zn 0.88 -1.25 2.22; O -2.23 1.49 0.70; O 0.73 2.40 -1.24; Ga 2.13 -1.85 -0.50; O 2.51 -0.98 1.13; O -2.15 -1.77 -1.05; Zn -0.48 -2.44 -1.79; O 0.87 -3.18 -0.33; Zn -0.78 0.49 3.37", "imaginary_wavenumber_cm⁻¹": 108}, "end": {"hydrogen_is": "H on metal", "hydrogen": [{"nearest_O_Å": 2.532, "its_metals": "Zn at 1.62 Å (3 O), Zn at 1.93 Å (4 O)", "Bader_charge_e": -0.41}]}, "end_over_the_start_eV": {"r²SCAN": -0.13, "HSE06": -0.16, "DD-PBE0": -0.16, "HISS": -0.13, "HSE06, relaxed": -0.16}, "barrier_eV": {"r²SCAN": 0.4, "HSE06": 0.4, "DD-PBE0": 0.41, "HISS": 0.44, "HSE06, relaxed": 0.4}, "barrier's_range_across_methods": {"eV": 0.04, "percent_of_their_mean": 11}, "zero-point_change_eV": -0.04, "rates": {"100 °C": {"prefactor_THz": 43.0, "log10_of_the_rate_per_second": {"r²SCAN": 8.2, "HSE06": 8.2, "DD-PBE0": 8.1, "HISS": 7.6, "HSE06, relaxed": 8.2}, "range_in_decades": 0.6, "H's_rate_over_D's": 1.2}, "250 °C": {"prefactor_THz": 36.0, "log10_of_the_rate_per_second": {"r²SCAN": 9.7, "HSE06": 9.7, "DD-PBE0": 9.6, "HISS": 9.3, "HSE06, relaxed": 9.7}, "range_in_decades": 0.4, "H's_rate_over_D's": 1.2}, "400 °C": {"prefactor_THz": 34.0, "log10_of_the_rate_per_second": {"r²SCAN": 10.5, "HSE06": 10.5, "DD-PBE0": 10.5, "HISS": 10.2, "HSE06, relaxed": 10.5}, "range_in_decades": 0.3, "H's_rate_over_D's": 1.1}}}, {"hop": "from H on metal to a hydroxyl", "saddles_on_the_way": 1, "H_moves_Å": [1.69], "film's_change": {"furthest_move": "Zn by 0.79 Å", "move_over_0.5_Å": "1 Zn and 1 O", "bonds_broken": "2 Zn–O", "bonds_made": "1 Zn–O"}, "saddle": {"its_unstable_mode_moves_most": "H", "hydrogen": [{"nearest_O_Å": 1.357, "next_O_Å": 2.83, "between_those_O_Å": 2.75, "nearest_O's_metals": "Ga at 1.99 Å (5 O), Zn at 1.99 Å (5 O), Zn at 2.02 Å (5 O), Zn at 2.46 Å (4 O)", "its_metals": "Zn at 1.83 Å (4 O), Zn at 1.87 Å (2 O)", "Bader_charge_e": 0.05}], "atoms_within_3.5_Å_of_the_moving_H_xyz": "H 0.00 0.00 0.00; O 1.32 0.21 0.25; Zn -0.75 0.98 1.35; Zn -1.72 -0.42 -0.59; Zn 1.95 -1.67 0.11; Zn 1.90 0.55 -1.66; O 1.45 -1.43 -1.96; Ga 2.26 1.78 1.04; O 0.65 2.18 2.05; O -1.17 -0.21 2.83; O -1.75 -0.39 -2.52; Zn -0.30 -1.62 -2.70; O -2.46 1.89 0.86; Zn -1.02 1.35 -2.93", "imaginary_wavenumber_cm⁻¹": 1283}, "end": {"hydrogen_is": "a hydroxyl", "hydrogen": [{"nearest_O_Å": 0.997, "next_O_Å": 2.76, "between_those_O_Å": 2.72, "nearest_O's_metals": "Zn at 2.01 Å (5 O), Ga at 2.03 Å (5 O), Zn at 2.05 Å (5 O)", "Bader_charge_e": 0.48}], "trapped_electrons": {"of_the_highest_filled_level": "Zn with 2 O has 21% (and gains 0.65 e), Zn with 3 O has 12% (and gains 0.34 e)", "closest_of_those_metals": "Zn–Zn at 2.49 Å, against 3.24 in the perfect film"}}, "end_over_the_start_eV": {"r²SCAN": 0.7, "HSE06": 0.69, "DD-PBE0": 0.73, "HISS": 0.83, "HSE06, relaxed": 0.68}, "barrier_eV": {"r²SCAN": 1.13, "HSE06": 1.19, "DD-PBE0": 1.24, "HISS": 1.38, "HSE06, relaxed": 1.19}, "barrier's_range_across_methods": {"eV": 0.26, "percent_of_their_mean": 21}, "zero-point_change_eV": -0.07, "rates": {"100 °C": {"prefactor_THz": 1000.0, "log10_of_the_rate_per_second": {"r²SCAN": -0.2, "HSE06": -1.0, "DD-PBE0": -1.8, "HISS": -3.7, "HSE06, relaxed": -1.0}, "range_in_decades": 3.5, "H's_rate_over_D's": 3.8}, "250 °C": {"prefactor_THz": 350.0, "log10_of_the_rate_per_second": {"r²SCAN": 3.7, "HSE06": 3.1, "DD-PBE0": 2.6, "HISS": 1.2, "HSE06, relaxed": 3.1}, "range_in_decades": 2.5, "H's_rate_over_D's": 2.2}, "400 °C": {"prefactor_THz": 230.0, "log10_of_the_rate_per_second": {"r²SCAN": 5.9, "HSE06": 5.5, "DD-PBE0": 5.0, "HISS": 4.0, "HSE06, relaxed": 5.5}, "range_in_decades": 1.9, "H's_rate_over_D's": 1.8}}, "notes": ["At the end, in r²SCAN, the highest filled level lies over the conduction edge or within 0.3 eV of it, so in a larger cell the band may take its electrons."]}]}], "note_on_the_runs": "A run of rough relaxations has up to four, with the time of all and the steps of the longest.", "run_times": ["rough r²SCAN relaxations of a search, in our DFT code, 16 runs (151 atoms): 159 to 1,017 s each on 4 vCPUs (AMD EPYC, Intel Xeon).", "rough r²SCAN bands, with their saddles and descents, in our DFT code, 25 runs (151 atoms): 238 to 2,918 s each on 8 vCPUs (AMD EPYC, Intel Xeon).", "rough r²SCAN bands, with their saddles and descents, in our DFT code, 39 runs (151 atoms): 109 to 3,570 s each on 4 vCPUs (AMD EPYC, Intel Xeon).", "r²SCAN saddle search and single point, in our DFT code, 6 runs (151 atoms): 233 to 992 s each on 8 vCPUs (AMD EPYC, Intel Xeon).", "single points in HSE06, DD-PBE0, HISS, with the search for lower states, in our DFT code, 10 runs (151 atoms): 36 to 61 s each on one H100.", "HSE06 saddle search and single point, in our DFT code, 5 runs (151 atoms): 22 to 28 s each on one H100.", "r²SCAN relaxation and single point, in our DFT code, 5 runs (151 atoms): 188 to 527 s each on 8 vCPUs (AMD EPYC, Intel Xeon).", "HSE06 relaxation and single point, in our DFT code, 5 runs (151 atoms): 20 to 35 s each on one H100.", "the whole cell's rough r²SCAN force constants, by finite differences, in our DFT code, 10 runs (151 atoms): 141 to 190 s each on one H100.", "single points in r²SCAN, HSE06, DD-PBE0, HISS, with the search for lower states, in our DFT code, 6 runs (151 atoms): 36 to 60 s each on one H100."]}